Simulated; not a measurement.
{"formula": "Cs2MnPo2S6", "space_group": "P6_3/mcm", "property": "a calculation that gave no result", "of": {"calculation": "magnetocrystalline anisotropy", "settings": {"functional": "r2SCAN", "self-consistent": false}}, "method": {"name": "magnetocrystalline anisotropy, for the crystal as relaxed in r²SCAN+rVV10", "program": "dft"}, "notes": ["The remaining notes are on the crystal's structure and ground state.", "Nearly all the compounds of Po from which the hull is built are copies of like elements' compounds, so a missing competing phase is likelier than usual.", "The ground state's two gaps alone don't show whether spin–orbit coupling has inverted the bands.", "Without spin–orbit coupling, the gap in r²SCAN+rVV10 of a compound of Pb, Bi or Po can be far wider than the real one, as it is in PbTe and Bi₂Te₃.", "With spin–orbit coupling a gap in r²SCAN+rVV10 is usually too narrow, unless the bands are inverted, so it needn't be nearer the real one than the gap without.", "r²SCAN+rVV10 can choose the wrong magnetic order, or give one to a crystal that really has none."], "caution": "The crystal's structure or ground state is in some doubt; see the notes after the results.", "structure": {"cell": {"a": 6.756, "c": 16.561}, "sites": [["Cs", "4c", "1/3", "2/3", 0.25], ["Mn", "2b", 0, 0, 0], ["Po", "4d", "1/3", "2/3", 0], ["S", "12k", 0.3192, 0, 0.0901]], "relaxed_in": "r²SCAN+rVV10", "starting_structure": "a guess, made by putting other elements into another crystal's structure, with its cell estimated from like compounds, by learned potentials and a fit to DFT's volumes"}, "ground_state": {"method": "r²SCAN+rVV10", "program": "dft", "energy_above_hull_meV_per_atom": 0, "magnetic_order": "ferromagnetic", "kind_of_order_is_decided_in_this_method": false}, "notes_on_the_results": {"notes": ["The anisotropy is not settled, since the spins' response to spin–orbit coupling comes out unstable in second variation. Self-consistent runs, which don't need that response, weren't made. An unstable response may be the method's fault, or the calculated collinear order may be no minimum.", "The remaining notes are on the crystal's structure and ground state.", "The crystal's relaxation began in space group P-3c1 with 22 atoms in the primitive cell, and ended within 0.03 Å of the higher symmetry of space group P6_3/mcm.", "The magnetic order is undecided, since the lowest states are too close to rank with confidence.", "The gap depends on the order: in r²SCAN+rVV10 and on the same k-points, another state, with opposed spins and no net moment, has a gap that is 0.09 eV wider."]}, "run_times": {"this_calculation": ["r²SCAN single point with force-theorem magnetic anisotropy, stopped by an error, 3 runs (22 atoms, 36 k-points, spin-polarised): 74 s to 1.8 min each on 16 vCPUs (Intel Xeon), summing to 4.4 min.", "r²SCAN single point (22 atoms, 36 k-points, spin-polarised): 27 s on 16 vCPUs (Intel Xeon).", "pymatgen, Ewald sums of magnetic dipoles: 1 s on 4 vCPUs (AMD EPYC).", "Together these used 77 vCPU-minutes."]}}